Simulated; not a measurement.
{"formula": "HgCd4Te5", "space_group": "R3m", "property": "large polarons", "method": {"name": "r²SCAN+rVV10, by Fröhlich's model and Feynman's solution of it, from the band masses, the Born charges and the vibrations at Γ, with the response to a field in r²SCAN", "program": "dft", "known_error": "In our tests on six simple semiconductors and halides, the electrons' coupling lay within 20% of the value that follows from measurements in five (listed by Devreese, arXiv:cond-mat/0004497) and was half of it in CuCl (whose measured phonon we took from memory), and holes, edges of d or f bands and compounds of Pb, Bi or Po weren't tested."}, "notes": ["Spin–orbit coupling is left out. Where the edge is made of the p, d or f levels of Hg or Te, it can change a mass severalfold, and the other values change with the mass.", "Masses are in electron masses, at the polar phonons' energy from each band edge, and α is the Fröhlich coupling. The model leaves out short-range forces, which can trap a carrier whatever its α.", "The remaining notes are on the crystal's structure and ground state.", "The ground state's two gaps alone don't show whether spin–orbit coupling has inverted the bands.", "Without spin–orbit coupling, a narrow gap in r²SCAN+rVV10 of a compound of Sb, Te, Hg or Tl can be too wide as well as too narrow.", "With spin–orbit coupling a gap in r²SCAN+rVV10 is usually too narrow, unless the bands are inverted, so it needn't be nearer the real one than the gap without."], "caution": "Some of these results are doubtful; see the notes after them.", "structure": {"cell": {"a": 4.61, "c": 56.435}, "sites": [["Hg", "3a", 0, 0, 0], ["Cd", "3a", 0, 0, 0.2], ["Cd", "3a", 0, 0, 0.3999], ["Cd", "3a", 0, 0, 0.5999], ["Cd", "3a", 0, 0, 0.8], ["Te", "3a", 0, 0, 0.0501], ["Te", "3a", 0, 0, 0.25], ["Te", "3a", 0, 0, 0.45], ["Te", "3a", 0, 0, 0.6499], ["Te", "3a", 0, 0, 0.85]], "relaxed_in": "r²SCAN+rVV10", "starting_structure": "a calculated one from the Alexandria database"}, "values": {"electron_frohlich_coupling": null, "electron_polaron_binding_meV": null, "electron_polaron_mass_m_e": null, "hole_frohlich_coupling": null, "hole_polaron_binding_meV": null, "hole_polaron_mass_m_e": null, "mean_longitudinal_polar_phonon_meV": null}, "ground_state": {"method": "r²SCAN+rVV10", "program": "dft", "energy_above_hull_meV_per_atom": 2, "magnetic_order": "none"}, "notes_on_the_results": {"notes": ["A polar vibration is so soft that the coupling depends on small errors in the forces. The lowest polar one lies at 17 cm⁻¹, and its kinetic energy is 47% Hg, 37% Te and 16% Cd. Adding (2.5 meV)² to the square of each vibration's energy changes the coupling by more than our limit of 8%.", "ε∞ is 8.69 and ε₀ is 12.5, and 1/ε∞ − 1/ε₀, as a mean over directions, is 0.0353. The longitudinal polar modes that screen most lie between 15 and 20 meV. Of all this, only ε∞ counts as a value.", "Electrons, at Γ: the conductivity mass is 0.059, and α uses ⟨√m⟩² = 0.059. Summed over the polar modes, α is 0.25, and with a mean phonon of 17 meV the length √(ħ/2mω) is 61.2 Å. The polaron is bound by 4.3 meV, and its mass is 0.061. None of these numbers for the electrons counts as a value, since they rest on that soft vibration.", "Holes, at Γ: the conductivity mass is 0.56, and α uses ⟨√m⟩² = 0.49, over 2 bands. Summed over the polar modes, α is 0.70, and with a mean phonon of 17 meV the length √(ħ/2mω) is 21.2 Å. The polaron is bound by 12.4 meV, and its mass is 0.66. With the band's anisotropy, the coupling is taken to add to the polaron's mass as α = 0.91 would in a round band. By direction and band, the masses run from about 0.053 to 4.9 or more, so one mass stands for them only roughly. None of these numbers for the holes counts as a value, since they rest on that soft vibration.", "The lowest vibration at Γ, at 17 cm⁻¹, is too near zero to tell whether the crystal would distort.", "With so narrow a calculated gap, ε∞ and a light band's mass can be far off, and the polarons' values with them."]}, "run_times": {"this_property": ["r²SCAN+rVV10 finite-difference Γ-point phonons with their ground state (10 atoms, 128 k-points): 2.5 min on 16 vCPUs (AMD EPYC).", "r²SCAN DFPT permittivity and Born charges with their ground state (10 atoms, 128 k-points, 128-point k-mesh for the density and further k-points of its own for the field's response): 1.7 min on 16 vCPUs (AMD EPYC).", "r²SCAN+rVV10 single point with band energies (10 atoms, 100 k-points, bands at 56 k-points): 12 s on 16 vCPUs (AMD EPYC).", "Together these used 71 vCPU-minutes."]}}